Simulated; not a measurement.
{"formula": "K2TiSb2S6", "space_group": "C2/m", "property": "spin–orbit splittings at the band edges", "method": {"name": "r²SCAN with spin–orbit coupling", "program": "dft", "known_error": "In our tests on 11 semiconductors with no atom heavier than tellurium, r²SCAN's split-off energies were typically 5% under the measured ones (in Carrier and Wei, arXiv:cond-mat/0403409), while its gaps are usually too narrow, and its spin splittings have had only one test against measurement (Sakano et al., arXiv:1205.3005)."}, "notes": ["The bands, and so the gap, were made self-consistent with spin–orbit coupling, with no atom moved.", "The crystal has an inversion, which with time reversal keeps every level twofold, so no band's spins are split.", "Coordinates of k are in the reciprocal axes of the conventional cell.", "The remaining notes are on the crystal's structure and ground state.", "Without spin–orbit coupling, a narrow gap in r²SCAN+rVV10 of a compound of Sb, Te, Hg or Tl can be too wide as well as too narrow."], "values": {"r²SCAN_gap_without_the_coupling_eV": 0.71, "r²SCAN_gap_with_the_coupling_eV": 0.7, "valence_top_at": "near k = (0.5, 0.5, −0.04)", "conduction_bottom_at": "zone-boundary point k = (0, 1, 0.5)", "valence_spin_splitting_meV": 0, "valence_spin_splitting_coefficient_α_eV_Å": 0, "conduction_spin_splitting_meV": 0, "conduction_spin_splitting_coefficient_α_eV_Å": 0}, "structure": {"cell": {"a": 6.689, "b": 11.44, "c": 7.696, "beta": 107.78}, "sites": [["K", "4g", 0, 0.1735, 0], ["Ti", "2c", 0, 0, 0.5], ["Sb", "4h", 0, 0.3319, 0.5], ["S", "4i", 0.2349, 0, 0.309], ["S", "8j", 0.2219, 0.1531, 0.6934]], "relaxed_in": "r²SCAN+rVV10", "starting_structure": "a calculated one from the Alexandria database"}, "ground_state": {"method": "r²SCAN+rVV10", "program": "dft", "energy_above_hull_meV_per_atom": 27, "magnetic_order": "none"}, "notes_on_the_results": {"notes": ["Without the coupling, neither edge is a threefold level that lies clear of the other bands, so no split-off energy is given."]}, "run_times": {"this_property": ["r²SCAN single point, 2 runs (11 atoms): 10 s (32 k-points) and 20 s (180 k-points) on 4 vCPUs (Intel Xeon).", "r²SCAN single point with band energies, 2 runs (11 atoms, 100 k-points): 7 s (bands at 40 k-points) and 10 s (bands at 151 k-points) on 16 vCPUs (Intel Xeon).", "r²SCAN+SOC single point with band energies (11 atoms, 63 k-points, with a search for the band edges over many further k-points): 10 s on 16 vCPUs (AMD EPYC).", "Together these used 9.2 vCPU-minutes."]}}